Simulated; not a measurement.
{"material": "amorphous Nb₆₆Si₂₁Hf₁₃ oxide", "family": "optical oxide films and glasses", "design": {"base": "Nb", "second": "Hf", "second_percent": 13, "third": "Si", "third_percent": 21, "fourth": null, "fourth_percent": 0}, "nominal_atomic_percent": {"Hf": 3.9, "Nb": 19.82, "O": 69.97, "Si": 6.31}, "method": "One cell of this glass, which learned potentials quenched from the melt and DFT then relaxed. One cell's values scatter about the glass's. Springs kept the hot anions from pairing. So fast a quench leaves more disorder than a real glass has, and the composition may really crystallise or unmix. VASP then calculated the cells in r²SCAN+rVV10 at one k-point, without spin. A cell counts as relaxed if no force is over 0.15 eV/Å. A learned potential proposes how the ions follow a strain or a field, and directions in which it slides are pinned. That can leave one cell's modulus a fifth too high. The moduli are Voigt's averages, an upper bound. Neighbours are counted within 1.32 times the cation's usual distance to its three nearest anions, and their means are over the cations. The mean bond length averages each kind of bond's median. The formation energy is from the elements' crystals and molecules, whose runs had their own cutoff and k-meshes, with no correction. The electrons' responses are plain r²SCAN's. The spectrum is of independent electrons on a finer mesh, with the empty bands raised by HSE06's shift. Tauc's line is fitted where α is 30,000 to 200,000 per cm, and no gap is given where it ends well below the cells' lowest transitions. The index is at 633 nm, from ε∞ in a finite field, with that spectrum's dispersion.", "check_against_measurements": {"summary": "Against measurements on dense films and bulk glasses of oxides and oxynitrides, this method's mean error, and its root-mean-square error in a change, were: density 1% low and 5% (45 cases); Young's modulus 18% low and 21% (29 cases); index 1% high and 3% (34 cases); dielectric constant κ 3% low and 37% (76 cases); Tauc gap 13% low and 23% (31 cases, and 1 with no value). Over amorphous materials of all sorts, they were 1% high and 2% for 50 bond lengths, and 1% high and 13% for 53 coordination numbers. No formation energy or thermal conductivity was compared.", "properties": {"density": {"bar": "met", "least_change_taken_as_resolved": "12%"}, "Young's modulus": {"bar": "missed, with an error in a change of 21% (23% among films), against a bar of 11% and 64% for predicting no change", "least_change_taken_as_resolved": "26%"}, "refractive index": {"bar": "missed, with an error in a change of 4.1% among films, against a bar of 3.5% and 19% for predicting no change", "least_change_taken_as_resolved": "7%"}, "dielectric constant κ": {"bar": "missed, with an error in a change of 37% (45% among films), against a bar of 15% and 90% for predicting no change", "least_change_taken_as_resolved": "57%"}, "Tauc gap": {"bar": "missed, with an error in a change of 23%, against a bar of 9% and 39% for predicting no change", "least_change_taken_as_resolved": "26%"}, "mean bond length": {"bar": "missed, with an error in a change of 2.7% among films, against a bar of 2% and 22% for predicting no change", "least_change_taken_as_resolved": "4%"}, "mean coordination number": {"bar": "missed, with an error in a change of 13% (15% among films), against a bar of 10% and 69% for predicting no change", "least_change_taken_as_resolved": "17%"}}}, "atoms_in_the_cell": {"Hf": 4, "Nb": 20, "O": 70, "Si": 6}, "density_g_per_cm3": 4.397, "youngs_modulus_gpa": 63.7, "mean_coordination": 5.3, "mean_bond_length_angstrom": 1.909, "formation_energy_ev_per_atom": -2.965, "static_dielectric_constant": 14.667, "refractive_index": 1.996, "tauc_gap_ev": 4.418, "bulk_modulus_gpa": 42.905, "shear_modulus_gpa": 25.428, "electronic_dielectric_constant": 3.809, "hse06_gap_between_levels_at_gamma_ev": 4.238, "failures": [], "structure_from_the_learned_potential": {"cubic_cell_side_angstrom": 11.374, "positions_angstrom": {"Hf": [[7.801, 6.433, 4.475], [2.787, 8.304, 4.677], [3.937, 0.308, 3.484], [7.266, 10.99, 8.784]], "Nb": [[9.036, 7.884, 9.172], [1.646, 8.585, 7.842], [4.057, 10.674, 6.691], [5.105, 2.853, 9.115], [7.339, 4.288, 0.553], [9.409, 5.194, 7.451], [4.234, 5.483, 3.893], [10.528, 11.26, 8.366], [3.405, 2.81, 6.286], [4.028, 3.351, 1.209], [10.885, 9.69, 11.144], [10.074, 5.057, 1.429], [8.222, 9.753, 5.869], [7.665, 0.542, 3.002], [7.36, 9.264, 0.33], [9.427, 3.385, 4.023], [5.817, 8.169, 7.102], [7.298, 2.263, 6.837], [0.502, 10.464, 3.152], [6.243, 5.934, 9.67]], "O": [[3.683, 2.035, 2.331], [2.365, 4.277, 6.935], [10.656, 2.666, 5.322], [8.43, 5.854, 0.74], [0.152, 9.338, 8.568], [5.955, 0.916, 3.445], [4.171, 7.716, 3.139], [6.302, 9.476, 5.695], [1.644, 4.484, 9.412], [11.269, 11.258, 10.17], [10.375, 7.747, 10.361], [4.944, 4.76, 8.894], [2.346, 3.811, 0.398], [3.954, 8.486, 6.641], [9.004, 0.808, 8.746], [8.445, 3.518, 7.704], [7.827, 2.69, 5.129], [2.788, 8.416, 9.428], [2.498, 10.537, 7.566], [8.988, 1.916, 2.939], [2.156, 6.412, 11.113], [10.365, 9.174, 3.388], [6.027, 5.797, 3.865], [10.825, 3.967, 2.849], [7.59, 9.021, 7.874], [11.365, 4.95, 0.076], [4.544, 2.569, 10.852], [1.84, 1.999, 5.552], [2.984, 6.33, 4.962], [3.65, 10.136, 4.817], [9.103, 5.186, 5.623], [10.497, 6.795, 2.148], [6.518, 6.734, 6.252], [5.97, 3.527, 1.604], [7.681, 10.956, 1.458], [9.294, 8.918, 0.996], [1.33, 8.629, 6.008], [11.168, 4.615, 7.637], [9.72, 10.253, 6.953], [1.606, 8.97, 3.239], [8.679, 8.071, 5.451], [8.499, 4.873, 3.242], [5.455, 7.433, 8.832], [8.097, 5.988, 8.86], [8.977, 3.452, 0.842], [5.864, 5.837, 0.047], [6.074, 8.516, 1.39], [11.349, 0.179, 4.703], [9.893, 7.052, 7.671], [4.094, 3.798, 4.821], [7.409, 0.356, 6.744], [6.964, 3.914, 10.149], [3.692, 4.992, 2.21], [4.207, 0.989, 5.715], [8.362, 10.783, 4.272], [1.459, 6.658, 7.881], [0.111, 1.036, 7.237], [5.359, 10.405, 7.999], [3.662, 8.339, 0.567], [9.077, 9.845, 9.829], [5.614, 3.042, 6.902], [1.993, 0.212, 3.009], [3.611, 2.209, 8.164], [4.399, 10.253, 2.238], [7.518, 7.791, 10.456], [6.501, 10.398, 10.551], [6.448, 1.539, 8.854], [8.167, 7.667, 2.989], [11.168, 10.684, 1.372], [1.153, 8.855, 0.017]], "Si": [[4.508, 8.691, 1.881], [1.544, 4.934, 10.952], [9.604, 8.134, 2.45], [2.471, 7.986, 10.941], [0.308, 1.448, 5.656], [1.357, 5.056, 7.939]]}}, "structure_relaxed_by_dft": {"cubic_cell_side_angstrom": 11.339, "positions_angstrom": {"Hf": [[7.754, 6.378, 4.468], [2.699, 8.287, 4.628], [3.932, 0.323, 3.475], [7.165, 10.862, 8.82]], "Nb": [[8.97, 7.87, 9.08], [1.677, 8.656, 7.748], [4.202, 10.628, 6.606], [5.113, 2.826, 9.132], [7.352, 4.224, 0.647], [9.421, 5.144, 7.443], [4.193, 5.512, 3.889], [10.442, 11.274, 8.263], [3.479, 2.803, 6.26], [3.998, 3.347, 1.231], [10.807, 9.75, 11.076], [10.112, 4.999, 1.404], [8.068, 9.726, 5.871], [7.646, 0.546, 2.959], [7.326, 9.176, 0.38], [9.4, 3.377, 4.078], [5.69, 8.04, 7.16], [7.431, 2.118, 7.008], [0.477, 10.463, 3.107], [6.291, 5.884, 9.725]], "O": [[3.601, 2.076, 2.396], [2.427, 4.274, 6.873], [10.772, 2.771, 5.294], [8.438, 5.794, 0.761], [0.192, 9.46, 8.498], [5.938, 0.968, 3.356], [4.095, 7.696, 3.123], [6.093, 9.419, 5.749], [1.754, 4.614, 9.334], [11.047, 0.018, 10.105], [10.36, 7.843, 10.236], [4.996, 4.722, 8.887], [2.36, 3.866, 0.365], [3.852, 8.386, 6.639], [8.855, 0.889, 8.461], [8.528, 3.505, 7.802], [8.008, 2.486, 5.296], [2.749, 8.428, 9.379], [2.595, 10.534, 7.423], [8.974, 1.906, 2.972], [2.071, 6.492, 11.138], [10.332, 9.148, 3.364], [5.978, 5.892, 3.808], [10.799, 3.976, 2.863], [7.518, 8.911, 7.862], [11.323, 4.921, 11.317], [4.511, 2.538, 10.849], [1.943, 1.958, 5.502], [2.89, 6.307, 4.934], [3.622, 10.095, 4.786], [9.044, 5.111, 5.611], [10.534, 6.748, 2.11], [6.439, 6.642, 6.281], [5.928, 3.473, 1.649], [7.69, 10.894, 1.427], [9.288, 8.855, 0.96], [1.246, 8.724, 5.928], [11.206, 4.64, 7.58], [9.606, 10.217, 6.893], [1.571, 8.945, 3.143], [8.516, 8.039, 5.433], [8.401, 4.778, 3.241], [5.389, 7.339, 8.892], [8.135, 5.937, 8.87], [8.999, 3.387, 0.857], [5.865, 5.774, 0.123], [6.062, 8.409, 1.458], [11.322, 0.243, 4.646], [9.833, 7.048, 7.596], [4.208, 3.833, 4.848], [7.204, 0.2, 6.753], [6.969, 3.862, 10.199], [3.657, 4.991, 2.222], [4.312, 0.986, 5.659], [8.22, 10.698, 4.246], [1.493, 6.715, 7.72], [0.127, 1.048, 7.172], [5.303, 10.218, 8.09], [3.648, 8.384, 0.546], [8.959, 9.879, 9.756], [5.774, 2.964, 6.975], [2.002, 0.184, 2.951], [3.644, 2.199, 8.12], [4.435, 10.234, 2.247], [7.505, 7.717, 10.435], [6.397, 10.262, 10.588], [6.418, 1.446, 8.964], [8.196, 7.571, 2.96], [11.067, 10.729, 1.35], [1.139, 8.977, 11.325]], "Si": [[4.485, 8.671, 1.881], [1.56, 4.989, 10.883], [9.62, 8.074, 2.419], [2.431, 8.048, 10.905], [0.378, 1.491, 5.6], [1.426, 5.116, 7.844]]}}, "run_times": ["melt and quench on the learned potential PET-MAD-S 1.6 (with VASP's single points, to correct its pressure), 6 runs (100 to 103 atoms): 6,736 to 10,762 s each on 4 vCPUs (AMD EPYC).", "r²SCAN+rVV10 relaxation in VASP, 6 runs (100 to 103 atoms): 312 to 1,017 s each on 16 vCPUs (AMD EPYC, Intel Xeon).", "r²SCAN response to a field in VASP, 4 runs (100 to 103 atoms): 2,082 to 4,072 s each on 16 vCPUs (AMD EPYC, Intel Xeon).", "r²SCAN+rVV10 force constants in VASP, 4 runs (100 to 103 atoms): 574 to 943 s each on 16 vCPUs (AMD EPYC).", "r²SCAN+rVV10 elastic constants in VASP, 6 runs (100 to 103 atoms): 950 to 1,982 s each on 16 vCPUs (AMD EPYC).", "HSE06 levels in VASP, 4 runs (100 to 103 atoms): 227 to 317 s each on 16 vCPUs (AMD EPYC, Intel Xeon).", "r²SCAN optical spectrum in VASP, 4 runs (100 to 103 atoms): 874 to 988 s each on 16 vCPUs (AMD EPYC, Intel Xeon).", "r²SCAN response to a field in VASP (again, by damped steps, as the Born charges had missed their sum rule), 3 runs (100 to 103 atoms): 3,549 to 6,747 s each on 16 vCPUs (AMD EPYC, Intel Xeon)."]}